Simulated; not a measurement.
{"formula": "MnPd6Sb2", "space_group": "C2/m", "property": "electric field gradients and quadrupole couplings", "method": {"name": "r²SCAN", "program": "our DFT code", "known_error": "In our tests on 74 crystals, none a known magnet or with a U, 83 quadrupole couplings lay typically 10% from the measured ones, but small ones can be far off, and in four salts with nearly degenerate d orbitals Fe's Mössbauer splittings were mostly 1.6 to 3 times too large."}, "notes": ["The gradients are for atoms at rest. Vzz is the tensor's principal value of largest size. A coupling is the size of eQVzz/h, for the isotope's tabulated quadrupole moment Q (Stone, IAEA, INDC(NDS)-0833, 2021). A site's number counts its element's sites in the structure's order.", "Spin–orbit coupling is left out, which can move the gradients at and beside Sb. In our tests it moved some heavy elements' by next to nothing, and Bi's in Bi₂Se₃ by over half.", "The gradients are those of the magnetic state, whose order, uneven filling of the orbitals or slight distortion can give a site a gradient or an asymmetry that the structure's symmetry forbids. Where it makes a site's atoms differ, the largest is given. An NQR line leaves out the hyperfine field of that order, which would split it.", "The remaining notes are on the crystal's structure and ground state.", "r²SCAN can give a metal moments that are too large, or that the real one lacks, and can choose the wrong order."], "caution": "Some of these results are doubtful; see the notes after them.", "structure": {"cell": {"a": 8.728, "b": 4.213, "c": 8.283, "beta": 105.48}, "sites": [["Mn", "2a", 0, 0, 0], ["Pd", "4i", -0.0029, 0, 0.6802], ["Pd", "4i", 0.3367, 0, 0.4351], ["Pd", "4i", 0.3499, 0, 0.0876], ["Sb", "4i", 0.3155, 0, 0.7522]], "relaxed_in": "r²SCAN", "starting_structure": "a calculated one from the Alexandria database"}, "values": {"sites": {"Mn": {"Vzz_1e21_V_per_m2": 3.74, "asymmetry": 0.53, "isotope": "55Mn", "quadrupole_coupling_size_MHz": 29.8, "highest_NQR_line_MHz": 8.53}, "Pd1": {"Vzz_1e21_V_per_m2": 3.37, "asymmetry": 0.11, "isotope": "105Pd", "quadrupole_coupling_size_MHz": 53.9, "highest_NQR_line_MHz": 16.1}, "Pd2": {"Vzz_1e21_V_per_m2": -4.15, "asymmetry": 0.95, "isotope": "105Pd", "quadrupole_coupling_size_MHz": 66.3, "highest_NQR_line_MHz": 17.7}, "Pd3": {"Vzz_1e21_V_per_m2": 3.45, "asymmetry": 0.01, "isotope": "105Pd", "quadrupole_coupling_size_MHz": 55.1, "highest_NQR_line_MHz": 16.5}, "Sb": {"Vzz_1e21_V_per_m2": -3.92, "asymmetry": 0.56, "Vzz_axis": "at 35° to its shortest bond (to Pd)", "isotope": "121Sb", "quadrupole_coupling_size_MHz": 51.5, "highest_NQR_line_MHz": 14.7}}}, "ground_state": {"method": "r²SCAN", "program": "our DFT code", "energy_above_hull_meV_per_atom": 46, "magnetic_order": "antiferromagnetic"}, "notes_on_the_results": {"notes": ["By Löwdin's projections, Sb's p orbital along the axis of Vzz holds 1.16 electrons, and the two across it 1.14 each on average. These counts move charge from anions to cations, so they compare only between sites with like neighbours, and to about 0.03 electron. In our tests an imbalance of under 0.2 electron followed the gradient poorly.", "The gradient at Pd1, Pd2 and Pd3 is what is left of large parts that cancel. In our repeats of gradients over 0.3 × 10²¹ V/m² that passed our other checks, our DFT code's and VASP's sizes differed by over a quarter at 3 of 36 sites of Pd and 12 of 55 of Pt.", "At Mn, Pd1, Pd2 and Pd3, a coarser mesh of k-points may change the gradient by up to a quarter, or by 0.04 × 10²¹ V/m² where it is small.", "Where the asymmetry is near 1, Vzz's sign and axis say little."]}, "run_times": {"this_property": ["Our DFT code, r²SCAN single point with electric field gradients, 2 runs (18 atoms, spin-polarised): 55 s (288 k-points) and 84 s (648 k-points) on 16 vCPUs (AMD EPYC).", "Our DFT code, r²SCAN single point (18 atoms, 288 k-points, spin-polarised): 65 s on 16 vCPUs (AMD EPYC).", "Together these used 54 vCPU-minutes."]}}